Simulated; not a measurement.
{"formula": "C13H14Cl2N2O2RuS", "space_group": "P-1", "property": "relaxed structure and formation energy", "method": {"name": "r²SCAN+rVV10", "program": "dft", "known_error": "On molecular and organic crystals with hydrogen in our tests, none with a Hubbard U, it put 14 formation energies 0.1 eV per atom below their measured enthalpies, and made volumes 5% too small, on average. Its competing phases and elements may have used any of our builds. Put on one zero, their energies agreed within 0.13 meV per atom in nine of ten, but about one magnetic run in fifty ended in another state."}, "notes": ["The hull is built from a list of measured and predicted phases of these elements, in the same method. Most of those were relaxed by a learned potential and then loosely by DFT, which in a few left the potential's cell as it was.", "In our tests the cohesive energies of 22 transition metals missed by 0.4 eV per atom on average, and a compound carries its elements' errors in proportion.", "The formation energy leaves out zero-point energy, which matters with so much hydrogen.", "The cohesive energy is relative to free atoms, and not to free molecules.", "An organic compound can lie far above the hull and still keep, since its bonds change only over high barriers.", "The groups are judged by their atoms' distances, and leave out bonds to metals.", "A label such as N1 counts that element's sites, in the structure's order.", "Our list of phases has no other structure of this formula, so none was compared.", "In a crystal of molecules, the gap in r²SCAN+rVV10 was typically 35 to 45% narrower than by G₀W₀ in our tests."], "values": {"formation_energy_eV_per_atom": -0.174, "energy_above_hull_meV_per_atom": 301, "cohesive_energy_eV_per_atom": 4.76, "band_gap_eV": 2.2, "gap_is_direct": true, "least_direct_gap_eV": 2.2, "density_g_per_cm3": 1.85, "volume_Å3_per_atom": 11.11, "magnetic_order": "none", "covalent_groups_of_non_metals_per_formula_unit": {"C11H8N": 1, "NO": 1, "C2H6OS": 1}, "dimensions_of_bonding": 0, "is_polar": false, "nearest_neighbours_Å": {"H–C": 1.08, "N–O": 1.16, "N–C": 1.34, "C–C": 1.38, "O–S": 1.56, "N–Ru": 1.71, "Ru–Cl": 2.39}, "neighbours": {"N1": "2 C at 1.34 and 1.36 Å (121° apart) and 1 Ru at 2.08 Å", "N2": "1 O at 1.16 Å and 1 Ru at 1.71 Å (O–N–Ru 175°)", "H1, H2, H3, H4, H5, H6, H7, H8, H9, H10, H11, H12, H13 and H14": "1 C at 1.08 to 1.09 Å", "Ru": "2 N at 1.71 and 2.08 Å, 1 C at 2.05 Å, 1 O at 2.06 Å and 2 Cl at 2.39 and 2.51 Å [RuN₂COCl₂ octahedron, uneven bonds, angles 80 to 96°]", "C1, C5, C8, C9, C10, C12 and C13": "1 H at 1.08 Å and 2 C at 1.38 to 1.40 Å (C–C–C 119 to 120°)", "C2": "3 C (1 at 1.40, 1 at 1.41 and 1 at 1.46 Å)", "C3 and C11": "3 H at 1.09 Å and 1 S at 1.78 to 1.79 Å", "C4": "1 N at 1.36 Å and 2 C at 1.39 and 1.46 Å", "C6": "1 H at 1.08 Å, 1 N at 1.34 Å and 1 C at 1.38 Å (N–C–C 122°)", "C7": "2 C at 1.39 and 1.41 Å (119° apart) and 1 Ru at 2.05 Å", "O1": "1 S at 1.56 Å and 1 Ru at 2.06 Å (S–O–Ru 119°)", "O2": "1 N at 1.16 Å", "S": "1 O at 1.56 Å and 2 C at 1.78 and 1.79 Å", "Cl1 and Cl2": "1 Ru at 2.39 to 2.51 Å"}, "lowest_mixture_of_other_formulas": [{"formula": "C", "share_of_atoms": 0.357}, {"formula": "NH4Cl", "space_group": "P-43m", "share_of_atoms": 0.343, "formation_energy_eV_per_atom": -0.706, "structure_is_from": "the Materials Project"}, {"formula": "H2O", "space_group": "R-3", "share_of_atoms": 0.171, "formation_energy_eV_per_atom": -1.067, "structure_is_from": "the Materials Project"}, {"formula": "CH4", "space_group": "I-43m", "share_of_atoms": 0.071, "formation_energy_eV_per_atom": -0.258, "structure_is_from": "the Materials Project"}, {"formula": "RuS2", "space_group": "Pa-3", "share_of_atoms": 0.043, "formation_energy_eV_per_atom": -0.74, "structure_is_from": "the Materials Project"}, {"formula": "Ru", "share_of_atoms": 0.014}], "energy_above_that_mixture_meV_per_atom": 301}, "structure": {"cell": {"a": 8.443, "b": 8.888, "c": 11.766, "alpha": 98.97, "beta": 95.79, "gamma": 114.81}, "sites": [["N", "2i", 0.0216, 0.2384, 0.2372], ["N", "2i", 0.318, 0.8427, 0.8836], ["H", "2i", -0.0249, 0.8598, 0.3774], ["H", "2i", 0.0092, 0.6848, 0.4138], ["H", "2i", 0.0489, 0.4703, 0.3212], ["H", "2i", 0.0552, 0.4204, 0.9822], ["H", "2i", 0.1209, 0.7925, 0.3075], ["H", "2i", 0.1643, 0.8802, 0.0838], ["H", "2i", 0.174, 0.1542, 0.4464], ["H", "2i", 0.3366, 0.1385, 0.147], ["H", "2i", 0.3721, 0.62, 0.3151], ["H", "2i", 0.3653, 0.5096, 0.9546], ["H", "2i", 0.3713, 0.1569, 0.3964], ["H", "2i", 0.3825, 0.2401, 0.5461], ["H", "2i", 0.4605, 0.2967, 0.8665], ["H", "2i", 0.5202, 0.4457, 0.2306], ["Ru", "2i", 0.2469, 0.8912, 0.7592], ["C", "2i", 0.0272, 0.8425, 0.0928], ["C", "2i", 0.0258, 0.0371, 0.8564], ["C", "2i", 0.0692, 0.8062, 0.3877], ["C", "2i", 0.0962, 0.1419, 0.1873], ["C", "2i", 0.0953, 0.3268, 0.9424], ["C", "2i", 0.1194, 0.4047, 0.2819], ["C", "2i", 0.2031, 0.0866, 0.8425], ["C", "2i", 0.2768, 0.2164, 0.1839], ["C", "2i", 0.2702, 0.3768, 0.9273], ["C", "2i", 0.2988, 0.4847, 0.2796], ["C", "2i", 0.2977, 0.1449, 0.4682], ["C", "2i", 0.3241, 0.2571, 0.878], ["C", "2i", 0.3789, 0.3883, 0.2306], ["O", "2i", 0.159, 0.9479, 0.6093], ["O", "2i", 0.3746, 0.807, 0.9634], ["S", "2i", 0.2531, 0.9435, 0.5018], ["Cl", "2i", 0.2557, 0.6484, 0.6237], ["Cl", "2i", 0.4575, 0.9282, 0.2602]], "relaxed_in": "r²SCAN+rVV10", "before_relaxation": {"source": "a measured one from the Crystallography Open Database", "space_group": "P-1", "cell": {"a": 8.616, "b": 8.795, "c": 11.944, "alpha": 97.23, "beta": 95.61, "gamma": 114.26}, "sites": [["N", "2i", 0.0119, 0.2374, 0.2328], ["N", "2i", 0.3129, 0.8393, 0.8867], ["H", "2i", 0.0067, 0.8717, 0.3893], ["H", "2i", 0.0256, 0.7098, 0.4166], ["H", "2i", 0.0564, 0.4739, 0.3034], ["H", "2i", 0.067, 0.4164, 0.9653], ["H", "2i", 0.1275, 0.8089, 0.3272], ["H", "2i", 0.137, 0.8668, 0.0912], ["H", "2i", 0.2075, 0.164, 0.4522], ["H", "2i", 0.316, 0.1385, 0.1539], ["H", "2i", 0.3528, 0.5961, 0.299], ["H", "2i", 0.3575, 0.4925, 0.9464], ["H", "2i", 0.3758, 0.1664, 0.4113], ["H", "2i", 0.3808, 0.2389, 0.5391], ["H", "2i", 0.4422, 0.2856, 0.8685], ["H", "2i", 0.4853, 0.4284, 0.2284], ["Ru", "2i", 0.249, 0.8903, 0.7616], ["C", "2i", 0.0187, 0.8352, 0.0997], ["C", "2i", 0.0329, 0.0424, 0.8536], ["C", "2i", 0.0849, 0.82, 0.3977], ["C", "2i", 0.0859, 0.1367, 0.1875], ["C", "2i", 0.1018, 0.3316, 0.9339], ["C", "2i", 0.1095, 0.4044, 0.2729], ["C", "2i", 0.2045, 0.0877, 0.842], ["C", "2i", 0.2634, 0.2079, 0.1852], ["C", "2i", 0.2737, 0.3768, 0.9225], ["C", "2i", 0.2853, 0.4769, 0.2707], ["C", "2i", 0.3122, 0.1531, 0.4739], ["C", "2i", 0.3236, 0.2541, 0.8764], ["C", "2i", 0.363, 0.379, 0.2283], ["O", "2i", 0.167, 0.9531, 0.6139], ["O", "2i", 0.3612, 0.8037, 0.969], ["S", "2i", 0.2612, 0.9491, 0.5091], ["Cl", "2i", 0.2603, 0.6497, 0.6388], ["Cl", "2i", 0.4592, 0.9294, 0.2591]]}}, "measured": ["Measured at 100 K: a = 8.616 Å, b = 8.795 Å, c = 11.944 Å, α = 97.23°, β = 95.61° and γ = 114.26° (Dalton transactions, 2024; COD 7715049). The relaxed volume is 3.6% smaller. In the measured cell, the relaxed fractional coordinates put every atom but H within 0.18 Å of its measured place, and every H within 0.28 Å. A measured place of H is often rough, above all where it was found with X-rays, which hardly see H and put it too near the atom that it is bonded to."], "notes_on_the_results": {"notes": ["DFT reaches this structure both by itself and after a learned potential has taken the relaxation's first steps. No distortion of lower symmetry was looked for, except any that an order of spins or orbitals brings, so the crystal may be unstable against one.", "The strongest bonds, judged by their lengths, form separate RuC₁₃O₂N₂H₁₄SCl₂ groups, and the shortest contact between those is H–H at 2.01 Å. Between atoms other than H it is O–O at 3.10 Å.", "The formation energy is relative to N₂ molecules, H₂ molecules, hcp Ru, graphite, O₂ molecules, orthorhombic S₈ and Cl₂ molecules.", "No moments survive from a start with parallel spins.", "The band gap is direct, at the zone-boundary point k = (0.5, 0, −0.5). The valence bands are as high at the zone-boundary point k = (0.5, 0, 0), to within 0.01 eV. Here k is in the reciprocal axes of the conventional cell."]}, "run_times": {"relaxation_and_ground_state": ["The learned potential PET-MAD, first guess at the structure, which DFT may not use (70 atoms): 44 s on 4 vCPUs (AMD EPYC).", "r²SCAN+rVV10 single point, 2 runs (70 atoms, spin-polarised): 12 s (12 k-points) and 37 s (18 k-points) on 16 vCPUs.", "r²SCAN+rVV10 relaxation, 5 runs (70 atoms): from 24 s (18 k-points, 2 steps) to 2.0 min (18 k-points, 11 steps) on 16 vCPUs, summing to 5.0 min.", "r²SCAN+rVV10 single point with band energies, 2 runs (70 atoms, 18 k-points): 25 s (bands at 45 k-points) and 90 s (bands at 96 k-points) on 16 vCPUs (Intel Xeon).", "Together these used 2.1 vCPU-hours."]}}